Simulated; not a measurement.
{"material": "amorphous SiO₂/largely crystalline HfO₂ with an oxide layer of 75% Y and 25% Rb", "family": "dipole layers between amorphous silica and largely crystalline hafnia", "design": {"dopant": "Y", "codopant": "Rb", "share": 25}, "added_cations_1e14_per_cm2": {"Rb": 1.81, "Y": 5.44}, "method": "Learned potentials made this structure. NEP89 quenched the two films, and PET-MAD relaxed them, and then, with every mass set to 25 u, melted the middle of the stack at 5000 K, held it at 3200 K for 4.5 ps, cooled it to 1400 K in 9 ps and then to 100 K, and relaxed it. r²SCAN at 500 eV (PAW, Γ point, dipole correction) then relaxed it for up to 12 steps, towards 0.12 eV/Å. Atoms tagged 0 stayed where the potentials put them, and those tagged 2 moved as one body. The undoped stacks' and crystalline oxides' values were calculated beforehand in the DFT code, with the same PAW files. A threshold shift is the vacuum step of a blank, which is the same stack with a layer of HfO₂, less this stack's.", "check_against_measurements": "This method missed its check: for six elements, differences between mean shifts were 0.32 V off, where 0.25 was allowed and predicting no change gives 0.44. That supports a large change's direction, and not its size. The other quantities are unchecked. No measured shift was compared for Rb. Measured with Y alone, in other stacks: −0.14 V for 0.1 nm of its oxide, and −0.22 V for 0.7 nm (Zheng et al., IEEE Transactions on Electron Devices, 2022).", "limits": "There is no silicon channel, gate metal or fixed charge, and the layer was put at the interface by hand. The potentials have no explicit long-range electrostatics. PET-MAD's energies favour large dipoles more than r²SCAN's do, so it probably exaggerates differences between layers. The slab's free faces can set its gap. The melt's height is fixed by an assumed volume for each oxide, which the added thickness mostly repeats.", "note": "This is one small glass. Its step scatters from glass to glass by 0.6 to 1.2 V, depending on the layer, so only the mean of many is a prediction. A state's shares are as the DFT code divides it among the atoms, and another division would give other shares.", "zero_of_the_shifts": "The blank only adds HfO₂ to HfO₂, which should shift nothing, yet its vacuum step lies 0.26 ± 0.05 V from that of the stack with no layer, for an unknown cause. So the zero of these shifts is unsure by about that much, and those from the blank were mostly more negative than the measured ones.", "threshold_shift_of_all_cells_V": {"mean": -1.014, "standard_error": 0.09, "cells": 125, "mean_from_the_stack_with_no_layer": -0.749}, "r2SCAN": {"vacuum_step_hafnia_less_silica_eV": 0.379, "slab_gap_eV": 3.902, "highest_filled_state_shares": {"O": 0.96, "Si": 0.0, "Hf": 0.04, "Rb": 0.0, "Y": 0.0}, "lowest_empty_state_shares": {"O": 0.65, "Si": 0.21, "Hf": 0.02, "Rb": 0.02, "Y": 0.1}, "threshold_shift_V": -2.069, "largest_force_left_eV_per_angstrom": 0.169, "dopants": {"Rb": {"effective_coordination_number": 7.06, "oxygen_bond_angstrom": 3.031, "share_of_its_oxygens_on_Si": 0.7, "share_of_its_oxygens_on_Hf": 0.35}, "Y": {"effective_coordination_number": 5.21, "oxygen_bond_angstrom": 2.254, "share_of_its_oxygens_on_Si": 0.41, "share_of_its_oxygens_on_Hf": 0.67}}, "Si_O_Si_bridges": 42, "oxygens_on_one_Si": 12, "O_O_bonds": 0}, "structure_from_the_learned_potentials": {"cell_angstrom": [10.5, 10.5, 29.0], "elements": "O O O O O O O O O Si O O Si Si O Si Si Si O O O O O O O Si O O O O O Si O O O O O O O O O O Si Si Si O Si O O O Si O O O Si Si O O Si Si Si O Si O Si Si O O Si O Si Si O Hf O O O O O O O Hf Hf O O O Hf Hf O Hf O O O Hf Hf O Hf O O O Hf O O O O O O Hf O O O O Hf O O Hf O Hf Hf O O O O Hf O Hf O O O O O Hf O Hf Hf O Hf Hf O Hf O Hf O O O Rb O Y O O Y Rb O Y Y O O O Y O O Y", "tags": "100100010010101110101101110110001101111000110010000000101110111110110000222121121221112121122211111112121211212221111122122112111222221221222122111111111111111111", "positions_angstrom": [[1.647, 0.736, 10.343], [7.977, 2.748, 6.733], [0.426, 9.484, 7.315], [5.984, 8.588, 12.284], [2.584, 2.646, 5.605], [4.185, 0.449, 6.066], [9.515, 9.741, 5.128], [1.363, 5.705, 9.587], [2.039, 4.202, 7.632], [7.746, 1.691, 7.928], [8.502, 8.694, 11.713], [6.371, 1.012, 7.472], [2.759, 1.257, 9.298], [0.568, 9.525, 5.689], [9.472, 1.605, 16.977], [5.369, 5.334, 9.546], [0.077, 6.007, 10.596], [9.56, 9.828, 8.103], [6.502, 9.712, 10.051], [1.297, 8.131, 5.191], [9.009, 5.959, 9.921], [4.143, 0.485, 9.473], [8.597, 4.931, 5.491], [7.956, 0.264, 15.409], [7.527, 2.048, 9.569], [4.191, 3.011, 11.056], [0.085, 3.268, 6.103], [6.582, 5.376, 13.105], [5.004, 4.336, 10.734], [8.351, 9.051, 7.347], [9.152, 0.88, 7.933], [5.559, 10.349, 6.724], [3.438, 2.996, 12.447], [0.276, 7.546, 11.078], [2.138, 6.81, 7.367], [4.117, 8.585, 10.361], [9.751, 9.541, 9.652], [5.374, 1.876, 11.29], [7.605, 3.144, 12.03], [9.245, 4.48, 8.075], [2.243, 1.184, 7.758], [7.773, 6.522, 7.442], [7.133, 9.497, 11.536], [4.913, 7.606, 11.39], [9.147, 3.828, 6.567], [1.614, 5.299, 5.308], [9.2, 0.045, 16.467], [8.038, 7.598, 5.106], [1.598, 0.23, 5.356], [6.657, 4.666, 8.702], [1.607, 3.85, 6.113], [4.051, 5.562, 8.625], [10.165, 6.702, 6.471], [6.602, 9.758, 5.585], [7.01, 1.932, 11.143], [1.216, 6.734, 6.032], [0.317, 9.921, 12.095], [5.803, 6.694, 10.317], [4.976, 9.629, 9.487], [2.69, 1.112, 6.188], [7.1, 3.921, 13.443], [4.053, 6.934, 12.52], [9.993, 8.939, 11.13], [2.815, 0.099, 12.735], [1.469, 0.602, 12.022], [8.066, 5.465, 8.623], [3.186, 2.758, 9.793], [7.394, 0.554, 11.963], [8.619, 6.443, 6.07], [5.19, 9.317, 7.956], [2.451, 5.576, 8.38], [8.099, 9.102, 5.736], [5.589, 3.972, 22.077], [4.12, 7.472, 23.464], [2.824, 2.225, 23.839], [5.865, 10.292, 17.829], [5.266, 9.222, 23.89], [6.874, 5.719, 20.258], [3.016, 4.772, 14.636], [8.119, 3.973, 21.887], [2.652, 10.23, 17.708], [6.706, 5.722, 22.368], [1.455, 2.225, 22.364], [4.164, 1.475, 19.033], [3.956, 4.592, 17.518], [1.793, 5.87, 20.191], [1.456, 9.224, 22.362], [0.159, 2.349, 18.588], [0.017, 2.222, 23.891], [3.088, 7.702, 19.85], [4.93, 7.773, 16.394], [2.825, 9.226, 23.837], [2.823, 5.728, 23.838], [4.119, 0.472, 23.467], [7.832, 3.956, 19.669], [4.181, 9.478, 19.984], [5.274, 6.269, 17.582], [5.199, 10.298, 15.302], [7.811, 4.068, 17.64], [1.599, 9.13, 20.232], [0.683, 9.136, 18.043], [2.869, 7.474, 21.88], [1.931, 7.521, 18.118], [5.264, 5.721, 23.89], [6.641, 2.19, 20.176], [8.074, 5.725, 23.844], [1.157, 4.069, 18.218], [6.718, 9.137, 16.311], [0.339, 3.974, 22.078], [6.946, 9.136, 20.217], [0.34, 7.474, 22.077], [0.018, 9.224, 23.89], [9.37, 7.473, 23.47], [7.356, 7.665, 15.109], [8.431, 9.534, 17.481], [4.258, 0.75, 16.915], [9.354, 2.72, 19.847], [8.06, 7.378, 19.702], [4.118, 3.971, 23.468], [8.12, 0.473, 21.885], [9.914, 7.896, 19.015], [8.076, 2.225, 23.845], [8.121, 7.472, 21.886], [2.557, 0.412, 19.715], [9.244, 5.544, 19.516], [6.707, 2.224, 22.37], [4.38, 6.306, 19.368], [5.491, 2.367, 16.831], [5.849, 5.249, 15.843], [2.869, 0.474, 21.881], [5.591, 0.474, 22.078], [9.372, 0.472, 23.468], [0.341, 0.473, 22.074], [1.455, 5.725, 22.364], [0.409, 5.995, 18.5], [5.266, 2.222, 23.894], [6.707, 9.223, 22.367], [5.821, 0.309, 19.737], [5.593, 7.472, 22.076], [9.369, 3.973, 23.471], [8.075, 9.226, 23.842], [4.335, 3.794, 15.742], [2.867, 3.974, 21.883], [0.017, 5.724, 23.892], [7.137, 7.068, 17.861], [1.668, 8.196, 14.275], [0.111, 9.787, 16.19], [1.62, 3.905, 13.238], [0.868, 1.976, 12.59], [10.249, 6.184, 16.656], [3.044, 4.132, 19.53], [10.234, 2.798, 10.152], [5.954, 2.927, 14.165], [4.483, 1.132, 13.646], [8.264, 5.829, 16.116], [3.409, 1.929, 15.377], [1.759, 2.285, 20.125], [0.321, 5.016, 11.834], [5.495, 6.803, 14.239], [0.538, 0.424, 18.895], [8.272, 3.984, 14.605], [7.488, 2.482, 16.104]]}, "structure_after_r2SCAN": {"cell_angstrom": [10.5, 10.5, 29.0], "elements": "O O O O O O O O O Si O O Si Si O Si Si Si O O O O O O O Si O O O O O Si O O O O O O O O O O Si Si Si O Si O O O Si O O O Si Si O O Si Si Si O Si O Si Si O O Si O Si Si O Hf O O O O O O O Hf Hf O O O Hf Hf O Hf O O O Hf Hf O Hf O O O Hf O O O O O O Hf O O O O Hf O O Hf O Hf Hf O O O O Hf O Hf O O O O O Hf O Hf Hf O Hf Hf O Hf O Hf O O O Rb O Y O O Y Rb O Y Y O O O Y O O Y", "tags": "100100010010101110101101110110001101111000110010000000101110111110110000222121121221112121122211111112121211212221111122122112111222221221222122111111111111111111", "positions_angstrom": [[1.516, 0.716, 10.283], [7.977, 2.748, 6.733], [0.426, 9.484, 7.315], [5.849, 8.656, 12.237], [2.584, 2.646, 5.605], [4.185, 0.449, 6.066], [9.515, 9.741, 5.128], [1.36, 5.718, 9.581], [2.039, 4.202, 7.632], [7.746, 1.691, 7.928], [8.404, 8.629, 11.67], [6.371, 1.012, 7.472], [2.691, 1.22, 9.306], [0.568, 9.525, 5.689], [9.245, 1.414, 16.618], [5.362, 5.315, 9.56], [0.083, 5.984, 10.611], [9.56, 9.828, 8.103], [6.449, 9.72, 10.026], [1.297, 8.131, 5.191], [9.012, 5.941, 9.923], [4.042, 0.408, 9.49], [8.597, 4.931, 5.491], [7.611, 0.007, 15.192], [7.514, 2.033, 9.537], [4.157, 2.948, 11.025], [0.085, 3.268, 6.103], [6.29, 5.232, 13.105], [4.969, 4.269, 10.69], [8.351, 9.051, 7.347], [9.152, 0.88, 7.933], [5.559, 10.349, 6.724], [3.399, 2.905, 12.404], [0.23, 7.513, 11.128], [2.138, 6.81, 7.367], [4.076, 8.49, 10.284], [9.709, 9.462, 9.633], [5.325, 1.79, 11.196], [7.512, 3.142, 11.902], [9.245, 4.48, 8.075], [2.243, 1.184, 7.758], [7.773, 6.522, 7.442], [7.058, 9.475, 11.517], [4.858, 7.584, 11.392], [9.147, 3.828, 6.567], [1.614, 5.299, 5.308], [8.96, -0.146, 16.103], [8.038, 7.598, 5.106], [1.598, 0.23, 5.356], [6.657, 4.666, 8.702], [1.607, 3.85, 6.113], [4.051, 5.562, 8.625], [10.165, 6.702, 6.471], [6.602, 9.758, 5.585], [6.954, 1.879, 11.083], [1.216, 6.734, 6.032], [0.178, 9.925, 12.074], [5.793, 6.651, 10.367], [4.921, 9.586, 9.482], [2.69, 1.112, 6.188], [6.92, 3.803, 13.323], [3.902, 6.914, 12.437], [9.908, 8.886, 11.131], [2.74, -0.012, 12.568], [1.374, 0.554, 11.965], [8.066, 5.465, 8.623], [3.132, 2.714, 9.778], [7.38, 0.53, 11.922], [8.619, 6.443, 6.07], [5.19, 9.317, 7.956], [2.451, 5.576, 8.38], [8.099, 9.102, 5.736], [5.16, 3.794, 21.787], [3.69, 7.294, 23.174], [2.394, 2.047, 23.55], [5.586, 10.04, 17.625], [4.837, 9.044, 23.6], [6.383, 5.537, 19.761], [3.162, 4.783, 14.51], [7.69, 3.795, 21.597], [2.325, 9.957, 17.416], [6.276, 5.544, 22.078], [1.026, 2.047, 22.075], [3.808, 1.234, 18.724], [3.827, 4.209, 17.484], [1.352, 5.699, 19.931], [1.027, 9.046, 22.072], [-0.186, 2.171, 18.306], [-0.412, 2.044, 23.601], [2.666, 7.538, 19.547], [4.65, 7.361, 16.474], [2.395, 9.049, 23.547], [2.394, 5.55, 23.548], [3.69, 0.294, 23.177], [7.507, 3.73, 19.421], [3.794, 9.279, 19.726], [5.162, 5.899, 17.696], [4.821, 9.882, 15.129], [7.606, 3.874, 17.419], [1.187, 8.959, 19.94], [0.2, 8.931, 17.747], [2.44, 7.296, 21.59], [1.486, 7.334, 17.848], [4.835, 5.543, 23.6], [6.248, 2.032, 19.902], [7.644, 5.547, 23.554], [0.785, 3.911, 17.927], [6.468, 8.792, 16.228], [-0.09, 3.796, 21.788], [6.563, 8.943, 19.946], [-0.089, 7.296, 21.787], [-0.412, 9.046, 23.6], [8.941, 7.295, 23.18], [6.921, 7.426, 14.881], [8.371, 9.328, 17.233], [3.953, 0.425, 16.69], [9.004, 2.472, 19.579], [7.74, 7.214, 19.479], [3.689, 3.793, 23.178], [7.69, 0.296, 21.595], [9.568, 7.697, 18.878], [7.646, 2.047, 23.555], [7.692, 7.294, 21.596], [2.176, 0.209, 19.41], [8.868, 5.362, 19.38], [6.277, 2.046, 22.08], [3.89, 6.05, 19.202], [5.331, 2.002, 16.58], [5.709, 4.926, 15.858], [2.44, 0.296, 21.591], [5.162, 0.296, 21.788], [8.943, 0.294, 23.178], [-0.089, 0.296, 21.784], [1.025, 5.547, 22.074], [0.008, 5.816, 18.293], [4.837, 2.045, 23.604], [6.278, 9.045, 22.077], [5.446, 0.123, 19.5], [5.164, 7.295, 21.787], [8.94, 3.795, 23.181], [7.646, 9.048, 23.553], [4.225, 3.512, 15.709], [2.437, 3.796, 21.593], [-0.413, 5.546, 23.602], [6.942, 7.042, 17.584], [1.676, 8.212, 14.326], [-0.129, 9.623, 15.792], [1.63, 3.837, 13.244], [0.838, 1.94, 12.561], [9.894, 6.115, 16.441], [2.627, 3.964, 19.32], [10.162, 2.808, 10.206], [5.854, 2.7, 13.988], [4.425, 0.886, 13.535], [7.961, 5.682, 15.802], [3.208, 1.741, 15.178], [1.371, 2.094, 19.828], [0.342, 4.959, 11.819], [4.948, 6.423, 14.324], [0.22, 0.25, 18.538], [8.12, 3.837, 14.437], [7.307, 2.292, 15.884]]}, "run_times": ["melt and quench of 2 cells with the learned potential PET-MAD, 64 runs (162 atoms): 2,376 to 4,956 s each on 4 vCPUs (AMD EPYC, Intel Xeon).", "r²SCAN relaxation, 126 runs (162 atoms): 130 to 880 s each on 16 vCPUs (AMD EPYC, Intel Xeon).", "HSE06 single point, 4 runs (162 atoms): 788 to 1,684 s each on 16 vCPUs (Intel Xeon)."]}